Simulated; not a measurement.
{"material": "Fd-3m HfW₂(111) on P6₃/mmc Ti₂AlN(0001)", "family": "joints between two conductors", "design": {"substrate": "Ti2AlN", "film": "HfW2", "fit": 1}, "method": "One abrupt interface between two stoichiometric slabs in vacuum, at 0 K, with the film strained to the substrate. Indices are on the axes of each space group's standard setting. Each crystal was relaxed beforehand in r²SCAN+rVV10 in VASP. The learned potential PET-MAD ranked its faces and endings, and with D3 chose the arrangement, and but for magnetic metals and some other magnets set the film's thinning and inner displacements and each slab's far face, which DFT holds as they are. r²SCAN+rVV10 in our DFT code (PAW, 480 eV, dipole correction) relaxed up to 6 Å on each side of the interface, and the same atoms of each slab alone, for up to three pairs of endings. The values are those of the pair with the highest work of separation less the cost of its two cuts, which is the potential's less what the bare slabs gain in DFT.", "check_against_measurements": {"summary": "The works were compared with published values for 30 pairs. The 6 pairs of solid elements, whose values rest on estimated surface energies, were 0.27 J/m² off (root mean square), but the 24 of a metal on a carbide, nitride or boride, mostly measured as liquid drops and then raised by 28% (the median by which the solid metals' calculated surface energies exceed their liquids' measured surface tensions), were 1.3 J/m² too high on average, and their differences hardly beat predicting none (1.15 against 1.26 J/m²). The work functions of 41 faces, nearly all of elements, were 0.31 eV off, and 0.11 eV too low on average. Works between other compounds, and the distance, are unchecked. About a fifth of the library was added after this comparison: most of its magnets, ordered alloys and semimetals, every crystal of over 24 atoms, and those with Pr, Nd or a noble gas.", "properties": {"work of separation": {"bar": "missed, with an error in a change of 1.18 J/m², against a bar of 0.45 and 1.44 for predicting no change", "least_change_taken_as_resolved": "1.45 J/m²"}, "contact potential": {"bar": "missed, with an error in a change of 0.41 eV, against a bar of 0.30 and 0.82 for predicting no change", "least_change_taken_as_resolved": "0.45 eV"}}}, "warnings": ["Nothing tests how far the two crystals would react in time, or whether this interface could be grown. Other faces, endings or oxygen contents can give very different values."], "substrate": {"formula": "Ti2AlN", "space_group": "P6_3/mmc", "lattice_lengths_A": [2.975, 2.975, 13.605], "face": "(0001)", "cells_in_the_ending": 1, "outer_planes_before_relaxing": "Ti, N at 1.2 Å, Ti at 2.3 Å", "on_the_relaxed_bare_face": "each element's outermost atom lies at a depth of 0.0 Å for Ti, 1.1 Å for N and 4.5 Å for Al", "bare_work_function_eV": 4.87}, "film": {"formula": "HfW2", "space_group": "Fd-3m", "lattice_lengths_A": [7.558, 7.558, 7.558], "face": "(111)", "cells_in_the_ending": 1, "outer_planes_before_relaxing": "W₃, Hf at 1.6 Å, W at 2.2 Å, Hf at 2.7 Å", "on_the_relaxed_bare_face": "each element's outermost atom lies at a depth of 0.0 Å for W and 1.6 Å for Hf", "note": "The lattice lengths are the unstrained crystal's, and the bare levels the strained film's.", "bare_work_function_eV": 5.33}, "fit": "1 cell of HfW₂(111) on 3 of Ti₂AlN(0001), with [1-10] along [1-100], in 23.0 Å² and 42 atoms; the film is strained by −3.6% and −3.6% in the plane and +2.4% along its normal", "values": {"work_of_separation_J_per_m2": 6.33, "shortest_distance_across_A": 2.79, "contact_potential_eV": 0.45}, "standard_errors": {}, "definitions": {"work_of_separation_J_per_m2": "The energy to part the interface into two relaxed slabs, with the film still strained.", "shortest_distance_across_A": "The shortest distance between an atom of the substrate and one of the film.", "contact_potential_eV": "The film's work function less the substrate's, on the bare faces that join."}, "search": ["the learned potential PET-MAD, with D3's dispersion, relaxed 48 placings of 6 pairs of endings, and has a work of separation of 6.66 J/m² for this one", "Ti₂AlN ends, before relaxing and in one cell of its face, in Ti, N at 1.2 Å, Ti at 2.3 Å", "HfW₂ ends, before relaxing and in one cell of its face, in W₃, Hf at 1.6 Å, W at 2.2 Å, Hf at 2.7 Å"], "other_endings": ["in the same DFT with HfW₂ ending in Hf, W at 0.5 Å, Hf at 1.1 Å, W₃ at 2.7 Å, which ranks 1.48 J/m² behind: contact potential −0.97 eV and work of separation 4.88 J/m², with a bare work function of 3.91 eV for HfW₂ and W–Ti nearest across (its joined cell's furthest atom, of Hf, moved 0.28 Å)"], "bonding": "shortest distance across 2.79 Å (W–Ti, the film's atom first); contacts within 1.17 times their covalent radii and 0.7 Å of both atoms' shortest: W–Ti 52.2 per nm² at 2.79–3.27 Å, Hf–Ti 4.3 per nm² at 3.63 Å", "structure": {"cell_A": [[0.0, 5.153, 0.0], [-4.463, -2.577, 0.0], [0.0, 0.0, 38.4]], "symbols": "Al Ti N Ti Al Ti N Ti Al Ti N Ti Al Ti N Ti Al Ti N Ti Al Ti N Ti Hf W Hf W W W Hf W Hf W W W Hf W Hf W W W", "substrate_atoms": 24, "positions_from_the_learned_potential_A": [[-2.97, 1.71, 6.64], [-1.49, 0.86, 8.86], [-2.98, 0.0, 10.04], [-2.98, 1.72, 11.2], [-1.49, 0.86, 13.4], [-2.97, 1.74, 15.62], [-2.97, -0.03, 16.75], [-1.49, 0.86, 17.84], [-4.46, -0.86, 6.64], [-2.98, 3.43, 8.86], [-0.0, 0.0, 10.04], [-0.0, 1.72, 11.2], [-2.98, -1.72, 13.4], [-4.44, -0.88, 15.62], [-4.44, -2.56, 16.75], [-2.98, 3.43, 18.29], [-1.49, 4.29, 6.64], [-0.0, 3.43, 8.86], [-1.49, 2.58, 10.04], [-1.49, -0.86, 11.2], [-0.0, 3.44, 13.4], [-1.51, 4.28, 15.62], [-1.51, 2.59, 16.75], [-0.0, 3.43, 17.81], [-2.98, -1.71, 31.76], [-1.49, 0.86, 31.34], [-4.46, 0.86, 30.79], [-2.24, 2.15, 29.12], [-0.01, 0.86, 29.12], [-2.24, -0.43, 29.12], [-0.01, 3.44, 27.43], [-2.98, -1.72, 26.89], [-1.5, 0.86, 26.33], [-3.73, -0.43, 24.65], [-1.5, 3.44, 24.65], [-3.73, 2.15, 24.65], [-1.49, 0.86, 22.96], [-0.01, 3.43, 22.42], [-2.98, -1.72, 21.84], [-0.77, -0.43, 20.19], [-2.97, 0.88, 20.19], [-0.74, 2.13, 20.19]], "relaxed_positions_A": [[-2.97, 1.71, 6.64], [-1.49, 0.86, 8.86], [-2.98, 0.0, 10.04], [-2.98, 1.72, 11.2], [-1.49, 0.86, 13.4], [-2.97, 1.74, 15.64], [-2.97, -0.02, 16.79], [-1.49, 0.86, 17.88], [-4.46, -0.86, 6.64], [-2.98, 3.43, 8.86], [-0.0, 0.0, 10.04], [-0.0, 1.72, 11.2], [-2.98, -1.72, 13.4], [-4.44, -0.88, 15.64], [-4.44, -2.57, 16.79], [-2.97, 3.43, 18.27], [-1.49, 4.29, 6.64], [-0.0, 3.43, 8.86], [-1.49, 2.58, 10.04], [-1.49, -0.86, 11.2], [0.0, 3.44, 13.4], [-1.51, 4.28, 15.64], [-1.5, 2.58, 16.79], [0.0, 3.43, 17.86], [-2.97, -1.71, 31.86], [-1.48, 0.86, 31.44], [-4.45, 0.86, 30.89], [-2.23, 2.15, 29.21], [0.0, 0.86, 29.22], [-2.23, -0.43, 29.21], [-0.0, 3.44, 27.53], [-2.98, -1.72, 26.99], [-1.49, 0.86, 26.43], [-3.72, -0.43, 24.74], [-1.49, 3.44, 24.74], [-3.72, 2.15, 24.74], [-1.49, 0.86, 23.04], [-0.0, 3.44, 22.51], [-2.97, -1.71, 21.9], [-0.76, -0.43, 20.25], [-2.97, 0.87, 20.25], [-0.74, 2.14, 20.25]], "largest_force_eV_per_A": 0.021}, "run_times": ["structure search with the learned potential PET-MAD and D3 (42 atoms): 129 s on 16 vCPUs (AMD EPYC).", "r²SCAN+rVV10 relaxation of a slab in our DFT code, 5 runs (18 to 42 atoms): 34 to 128 s each on 16 vCPUs (Intel Xeon).", "r²SCAN+rVV10 single point of a slab in our DFT code, 5 runs (18 to 42 atoms): 34 to 158 s each on 16 vCPUs (Intel Xeon)."]}